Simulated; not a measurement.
{"formula": "ScMnSn", "space_group": "P-62m", "property": "orbital make-up of the electronic states", "method": {"name": "r²SCAN, with Löwdin's projections of the states", "program": "our DFT code", "known_error": "In our tests on 61 crystals, our DFT code and VASP agreed within 0.05 eV on a centre and 1 point on a share nine times in ten, but another choice of orbitals often changes a share by 10 to 60% of itself, and typically moves a centre by 0.1 eV, or by 0.3 for an early metal's d and 0.7 for a metal's p."}, "notes": ["Our DFT code projects the states on free atoms' orbitals, made orthogonal by Löwdin's method, and our own script averages over energy, so counts and shares are approximate.", "A shell's centre is the mean energy of the middle 80% of its filled states, over all its element's atoms, and its marks are the means around their 10% and 90% points. Its count includes its share of the bonds, so a formally empty shell has one too.", "Energies are from the Fermi level, and states are counted down to −12 eV, or −17 for Sc 3d, Sn 5s and Sn 5p. A shell may have gaps between its marks, so its centre is a mean and needn't be a level. Weight in a distant band can pull a mark far out, and the centre too.", "Densities of states are of both spins, and are converged to about 5%, except beside narrow peaks and in dips. Those at the Fermi level are averaged over about 0.1 eV, so beside a steep edge they take in its tail.", "The rest of the states lies in shells that aren't named, such as most elements' outer s, or in no orbital, as between the atoms. Most metals' empty p shells aren't projected on, so their neighbours' counts and shares take in part of that weight.", "The d shell of Sc is wide enough to take in part of the neighbours' states, so its weight in the filled states and at the Fermi level can be too high.", "These states are calculated without spin–orbit coupling, which would split Sn 5p.", "The remaining notes are on the crystal's structure and ground state.", "r²SCAN can give a metal moments that are too large, or that the real one lacks, and can choose the wrong order.", "r²SCAN's large moments on Mn made several metals' volumes over 5% too large in our tests."], "caution": "The crystal's structure or ground state is in some doubt; see the notes after the results.", "values": {"filled_shells": {"Sc 3d": {"electrons_per_atom": 1.9, "centre_eV": -1.83, "lower_mark_eV": -5.3, "upper_mark_eV": -0.3}, "Mn 3d": {"electrons_per_atom": 5.6, "centre_eV": -3.24, "lower_mark_eV": -4.3, "upper_mark_eV": -1.2}, "Sn 5s": {"electrons_per_atom": 1.4, "centre_eV": -8.25, "lower_mark_eV": -9.3, "upper_mark_eV": -5.1}, "Sn 5p": {"electrons_per_atom": 3.6, "centre_eV": -2.91, "lower_mark_eV": -4.9, "upper_mark_eV": -1.3}}, "states_at_the_fermi_level_per_eV_per_atom": 0.66, "mean_states_per_eV_per_atom_in_ranges_from_the_fermi_level": {"−1.5 to 0 eV": 0.51, "−0.3 to 0 eV": 0.49, "0 to 0.3 eV": 0.87, "0 to 1.5 eV": 0.99}, "shares_at_the_fermi_level_percent": {"Sc 3d": 50, "Mn 3d": 34, "Sn 5p": 5, "the rest": 11}, "states_at_the_fermi_level_per_eV_per_atom_of_its_element": {"Sc 3d": 0.98, "Mn 3d": 0.66, "Sn 5s": 0.008, "Sn 5p": 0.1}}, "structure": {"cell": {"a": 7.042, "c": 4.302}, "sites": [["Sc", "3f", 0.429, 0, 0], ["Mn", "3g", 0.763, 0, 0.5], ["Sn", "1a", 0, 0, 0], ["Sn", "2d", "1/3", "2/3", 0.5]], "relaxed_in": "r²SCAN", "starting_structure": "a calculated one from the Open Quantum Materials Database"}, "ground_state": {"method": "r²SCAN", "program": "our DFT code", "energy_above_hull_meV_per_atom": 8, "magnetic_order": "antiferromagnetic"}, "notes_on_the_results": {"notes": ["Within 1.5 eV of the Fermi level the density of states, per eV and atom and averaged over about 0.1 eV, is highest (1.50) at +1.35 eV. Within 1.5 eV of the Fermi level it is lowest (0.25) at −0.85 eV.", "The remaining notes are on the crystal's structure and ground state.", "The crystal lies 8 meV per atom above another structure of this formula, one built by analogy with a form of ScNiSn, in space group Pnma.", "A non-collinear magnetic order, of which none was calculated, is likely to be lower.", "In its magnetic order, a distortion strains the crystal by up to 0.4% and shifts atoms by up to 0.05 Å, which is averaged out in the structure that is given."]}, "run_times": {"this_property": ["Our DFT code, r²SCAN single point with density of states (18 atoms, 120 k-points, 900-point k-mesh for the density of states, spin-polarised): 4.3 min on 16 vCPUs (AMD EPYC)."]}}